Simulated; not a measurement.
{"material": "amorphous Nb₀.₉Hf₀.₁O₂.₄₅ on 4H-SiC", "family": "amorphous insulators on GaN and silicon carbide", "design": {"channel": "4H-SiC", "host": "Nb", "guest": "Hf", "share": 0.1, "nitrogen": 0}, "what": "one periodic stack of amorphous Nb₀.₉Hf₀.₁O₂.₄₅ and 4H-SiC(0001), with two interfaces", "formula": "Hf3Nb24C120H24O78Si120", "method": "Quenched from the melt with the learned potential PET-MAD, and partly relaxed in r²SCAN with the channel's inner planes held. The barriers use this stack's line-up, HSE06 edges for the channel, and dielectric-dependent PBE0 edges for the vibrating glass. The channel is two mirrored halves, whose backs are capped with hydrogen and face each other across a gap.", "check_against_measurements": {"summary": "Barriers for holes were compared with 18 photoemission values from three groups, mostly of simple oxides on GaN. A change of insulator within one group's values was 0.63 eV off, against 1.03 eV for predicting no change, but among the metal oxides alone it was hardly better than predicting no change. Barriers for electrons failed the same check (1.6 eV off, no better than no change), and oxynitrides, the interface's own dipole and the other properties are unchecked.", "properties": {"barrier for holes": {"bar": "missed, with an error in a change of 0.63 eV, where 0.5 was allowed and predicting no change gives 1.03", "least_change_taken_as_resolved": "0.65 eV"}}, "failed": {"barrier for electrons": "an error in a change of 1.63 eV, against a bar of 0.50 and 1.60 for predicting no change"}}, "known_limit": "Against 12 measured cases on GaN and SiC, ten of this method's conduction edges were within about 0.8 eV, as often high as low. MgO's was about 3 eV too low, and that of an oxide of Al and Ti 1.5 eV too high. So a change in the barrier for electrons between insulators was no better than predicting none.", "caveats": ["By our own rule, a cell is partly crystallised if its cations' strongest Bragg peak is over half a perfect crystal's. Glassy ones have 0.15 to 0.4 of it, and some lie between.", "The hybrid's gaps of these glasses can miss those of real films by about 2 eV either way. Silica's is 9.9 eV against a measured 8.9 (Afanas'ev and Stesmans, 2000), and MgO's barriers on GaN are 2.3 eV for holes and 0.1 for electrons, against a measured 1.2 and 2.8 (Supardan and colleagues, 2019)."], "quench_ps": 13.8, "partly_crystallised": false, "strongest_bragg_peak_of_the_cations": 0.465, "barriers_ev": {"electrons": -0.956, "holes": 3.175}, "r2scan_gap_at_one_k_point_ev": 1.073, "largest_force_left_ev_angstrom": 0.392, "structure_from_learned_potential": {"lattice_angstrom": [[9.228, 5.328, 0.0], [-9.228, 5.328, 0.0], [0.0, 0.0, 53.275]], "sites_fractional": [["Si", 0.0025, 0.502, 0.5158], ["Si", 0.1718, 0.8405, 0.5157], ["Si", 0.9923, 0.0041, 0.5174], ["Si", 0.1682, 0.338, 0.5152], ["Si", 0.3371, 0.6682, 0.5155], ["Si", 0.3323, 0.1688, 0.5138], ["Si", 0.5003, 0.4976, 0.5129], ["Si", 0.6659, 0.8331, 0.5135], ["Si", 0.5013, 0.0085, 0.5155], ["Si", 0.6684, 0.3367, 0.5127], ["Si", 0.8369, 0.6686, 0.5149], ["Si", 0.8293, 0.1689, 0.5144], ["C", 0.1693, 0.6704, 0.504], ["C", 0.3345, 0.003, 0.5023], ["C", 0.1632, 0.1678, 0.5038], ["C", 0.3344, 0.502, 0.5021], ["C", 0.5003, 0.8378, 0.5034], ["C", 0.4996, 0.3326, 0.5015], ["C", 0.6694, 0.6676, 0.5024], ["C", 0.8304, 0.002, 0.5025], ["C", 0.6661, 0.169, 0.5018], ["C", 0.8376, 0.5042, 0.5026], ["C", 0.0018, 0.839, 0.5045], ["C", 0.9993, 0.3347, 0.5031], ["Si", 0.1671, 0.6673, 0.468], ["Si", 0.3336, 0.0002, 0.4673], ["Si", 0.1653, 0.1664, 0.4679], ["Si", 0.333, 0.5002, 0.4672], ["Si", 0.4997, 0.8343, 0.4677], ["Si", 0.4995, 0.3327, 0.4667], ["Si", 0.6675, 0.667, 0.4671], ["Si", 0.8332, 0.0005, 0.4674], ["Si", 0.6663, 0.1664, 0.4669], ["Si", 0.8347, 0.5011, 0.4672], ["Si", 0.0006, 0.8349, 0.4681], ["Si", 0.9998, 0.3336, 0.4676], ["C", 0.1667, 0.5, 0.4554], ["C", 0.3333, 0.8333, 0.4554], ["C", 0.1667, 1.0, 0.4554], ["C", 0.3333, 0.3333, 0.4554], ["C", 0.5, 0.6667, 0.4554], ["C", 0.5, 0.1667, 0.4554], ["C", 0.6667, 0.5, 0.4554], ["C", 0.8333, 0.8333, 0.4554], ["C", 0.6667, 1.0, 0.4554], ["C", 0.8333, 0.3333, 0.4554], ["C", 0.0, 0.6667, 0.4554], ["C", 0.0, 0.1667, 0.4554], ["Si", 0.1667, 0.5, 0.4199], ["Si", 0.3333, 0.8333, 0.4199], ["Si", 0.1667, 1.0, 0.4199], ["Si", 0.3333, 0.3333, 0.4199], ["Si", 0.5, 0.6667, 0.4199], ["Si", 0.5, 0.1667, 0.4199], ["Si", 0.6667, 0.5, 0.4199], ["Si", 0.8333, 0.8333, 0.4199], ["Si", 0.6667, 1.0, 0.4199], ["Si", 0.8333, 0.3333, 0.4199], ["Si", 0.0, 0.6667, 0.4199], ["Si", 0.0, 0.1667, 0.4199], ["C", 0.1667, 0.6667, 0.408], ["C", 0.3333, 0.0, 0.408], ["C", 0.1667, 0.1667, 0.408], ["C", 0.3333, 0.5, 0.408], ["C", 0.5, 0.8333, 0.408], ["C", 0.5, 0.3333, 0.408], ["C", 0.6667, 0.6667, 0.408], ["C", 0.8333, 0.0, 0.408], ["C", 0.6667, 0.1667, 0.408], ["C", 0.8333, 0.5, 0.408], ["C", 0.0, 0.8333, 0.408], ["C", 0.0, 0.3333, 0.408], ["Si", 0.1667, 0.6667, 0.3726], ["Si", 0.3333, 0.0, 0.3726], ["Si", 0.1667, 0.1667, 0.3726], ["Si", 0.3333, 0.5, 0.3726], ["Si", 0.5, 0.8333, 0.3726], ["Si", 0.5, 0.3333, 0.3726], ["Si", 0.6667, 0.6667, 0.3726], ["Si", 0.8333, 0.0, 0.3726], ["Si", 0.6667, 0.1667, 0.3726], ["Si", 0.8333, 0.5, 0.3726], ["Si", 0.0, 0.8333, 0.3726], ["Si", 0.0, 0.3333, 0.3726], ["C", 1.0, 0.5, 0.3609], ["C", 0.1667, 0.8333, 0.3609], ["C", 0.0, 0.0, 0.3609], ["C", 0.1667, 0.3333, 0.3609], ["C", 0.3333, 0.6667, 0.3609], ["C", 0.3333, 0.1667, 0.3609], ["C", 0.5, 0.5, 0.3609], ["C", 0.6667, 0.8333, 0.3609], ["C", 0.5, 1.0, 0.3609], ["C", 0.6667, 0.3333, 0.3609], ["C", 0.8333, 0.6667, 0.3609], ["C", 0.8333, 0.1667, 0.3609], ["Si", 1.0, 0.5, 0.3253], ["Si", 0.1667, 0.8333, 0.3253], ["Si", 0.0, 0.0, 0.3253], ["Si", 0.1667, 0.3333, 0.3253], ["Si", 0.3333, 0.6667, 0.3253], ["Si", 0.3333, 0.1667, 0.3253], ["Si", 0.5, 0.5, 0.3253], ["Si", 0.6667, 0.8333, 0.3253], ["Si", 0.5, 1.0, 0.3253], ["Si", 0.6667, 0.3333, 0.3253], ["Si", 0.8333, 0.6667, 0.3253], ["Si", 0.8333, 0.1667, 0.3253], ["C", 0.1667, 0.6667, 0.3135], ["C", 0.3333, 0.0, 0.3135], ["C", 0.1667, 0.1667, 0.3135], ["C", 0.3333, 0.5, 0.3135], ["C", 0.5, 0.8333, 0.3135], ["C", 0.5, 0.3333, 0.3135], ["C", 0.6667, 0.6667, 0.3135], ["C", 0.8333, 0.0, 0.3135], ["C", 0.6667, 0.1667, 0.3135], ["C", 0.8333, 0.5, 0.3135], ["C", 0.0, 0.8333, 0.3135], ["C", 0.0, 0.3333, 0.3135], ["H", 0.1667, 0.6667, 0.2934], ["H", 0.3333, 0.0, 0.2934], ["H", 0.1667, 0.1667, 0.2934], ["H", 0.3333, 0.5, 0.2934], ["H", 0.5, 0.8333, 0.2934], ["H", 0.5, 0.3333, 0.2934], ["H", 0.6667, 0.6667, 0.2934], ["H", 0.8333, 0.0, 0.2934], ["H", 0.6667, 0.1667, 0.2934], ["H", 0.8333, 0.5, 0.2934], ["H", 0.0, 0.8333, 0.2934], ["H", 0.0, 0.3333, 0.2934], ["Si", 0.0033, 0.5043, 0.0012], ["Si", 0.1669, 0.8342, 0.0002], ["Si", 0.0059, 0.0066, 0.9984], ["Si", 0.1642, 0.3334, 0.9995], ["Si", 0.335, 0.6686, 0.0011], ["Si", 0.3365, 0.1736, 0.0001], ["Si", 0.4989, 0.5026, 0.0027], ["Si", 0.672, 0.8346, 0.9983], ["Si", 0.4988, 0.0053, 0.9997], ["Si", 0.6641, 0.3407, 0.9995], ["Si", 0.8364, 0.6721, 0.9997], ["Si", 0.8327, 0.1727, 0.9997], ["C", 0.1693, 0.6702, 0.0128], ["C", 0.3324, 0.0031, 0.0116], ["C", 0.1684, 0.17, 0.0117], ["C", 0.3306, 0.501, 0.0124], ["C", 0.5045, 0.8379, 0.0104], ["C", 0.5, 0.3363, 0.0132], ["C", 0.6691, 0.6701, 0.0121], ["C", 0.8358, 0.0038, 0.0102], ["C", 0.6649, 0.1715, 0.0112], ["C", 0.8348, 0.5041, 0.0113], ["C", 0.0019, 0.8383, 0.0113], ["C", 0.0003, 0.3361, 0.0123], ["Si", 0.1671, 0.6672, 0.0477], ["Si", 0.333, 0.0006, 0.0471], ["Si", 0.1667, 0.167, 0.047], ["Si", 0.332, 0.4996, 0.0475], ["Si", 0.5014, 0.8345, 0.0467], ["Si", 0.4999, 0.3333, 0.0478], ["Si", 0.6676, 0.6678, 0.0473], ["Si", 0.8339, 0.0005, 0.0464], ["Si", 0.6662, 0.1677, 0.0469], ["Si", 0.8332, 0.5005, 0.047], ["Si", 0.0004, 0.8346, 0.0469], ["Si", 0.0002, 0.3336, 0.0473], ["C", 0.1667, 0.5, 0.059], ["C", 0.3333, 0.8333, 0.059], ["C", 0.1667, 1.0, 0.059], ["C", 0.3333, 0.3333, 0.059], ["C", 0.5, 0.6667, 0.059], ["C", 0.5, 0.1667, 0.059], ["C", 0.6667, 0.5, 0.059], ["C", 0.8333, 0.8333, 0.059], ["C", 0.6667, 1.0, 0.059], ["C", 0.8333, 0.3333, 0.059], ["C", 0.0, 0.6667, 0.059], ["C", 0.0, 0.1667, 0.059], ["Si", 0.1667, 0.5, 0.0945], ["Si", 0.3333, 0.8333, 0.0945], ["Si", 0.1667, 1.0, 0.0945], ["Si", 0.3333, 0.3333, 0.0945], ["Si", 0.5, 0.6667, 0.0945], ["Si", 0.5, 0.1667, 0.0945], ["Si", 0.6667, 0.5, 0.0945], ["Si", 0.8333, 0.8333, 0.0945], ["Si", 0.6667, 1.0, 0.0945], ["Si", 0.8333, 0.3333, 0.0945], ["Si", 0.0, 0.6667, 0.0945], ["Si", 0.0, 0.1667, 0.0945], ["C", 0.1667, 0.6667, 0.1064], ["C", 0.3333, 0.0, 0.1064], ["C", 0.1667, 0.1667, 0.1064], ["C", 0.3333, 0.5, 0.1064], ["C", 0.5, 0.8333, 0.1064], ["C", 0.5, 0.3333, 0.1064], ["C", 0.6667, 0.6667, 0.1064], ["C", 0.8333, 0.0, 0.1064], ["C", 0.6667, 0.1667, 0.1064], ["C", 0.8333, 0.5, 0.1064], ["C", 0.0, 0.8333, 0.1064], ["C", 0.0, 0.3333, 0.1064], ["Si", 0.1667, 0.6667, 0.1418], ["Si", 0.3333, 0.0, 0.1418], ["Si", 0.1667, 0.1667, 0.1418], ["Si", 0.3333, 0.5, 0.1418], ["Si", 0.5, 0.8333, 0.1418], ["Si", 0.5, 0.3333, 0.1418], ["Si", 0.6667, 0.6667, 0.1418], ["Si", 0.8333, 0.0, 0.1418], ["Si", 0.6667, 0.1667, 0.1418], ["Si", 0.8333, 0.5, 0.1418], ["Si", 0.0, 0.8333, 0.1418], ["Si", 0.0, 0.3333, 0.1418], ["C", 1.0, 0.5, 0.1535], ["C", 0.1667, 0.8333, 0.1535], ["C", 0.0, 0.0, 0.1535], ["C", 0.1667, 0.3333, 0.1535], ["C", 0.3333, 0.6667, 0.1535], ["C", 0.3333, 0.1667, 0.1535], ["C", 0.5, 0.5, 0.1535], ["C", 0.6667, 0.8333, 0.1535], ["C", 0.5, 1.0, 0.1535], ["C", 0.6667, 0.3333, 0.1535], ["C", 0.8333, 0.6667, 0.1535], ["C", 0.8333, 0.1667, 0.1535], ["Si", 1.0, 0.5, 0.189], ["Si", 0.1667, 0.8333, 0.189], ["Si", 0.0, 0.0, 0.189], ["Si", 0.1667, 0.3333, 0.189], ["Si", 0.3333, 0.6667, 0.189], ["Si", 0.3333, 0.1667, 0.189], ["Si", 0.5, 0.5, 0.189], ["Si", 0.6667, 0.8333, 0.189], ["Si", 0.5, 1.0, 0.189], ["Si", 0.6667, 0.3333, 0.189], ["Si", 0.8333, 0.6667, 0.189], ["Si", 0.8333, 0.1667, 0.189], ["C", 0.1667, 0.6667, 0.2009], ["C", 0.3333, 0.0, 0.2009], ["C", 0.1667, 0.1667, 0.2009], ["C", 0.3333, 0.5, 0.2009], ["C", 0.5, 0.8333, 0.2009], ["C", 0.5, 0.3333, 0.2009], ["C", 0.6667, 0.6667, 0.2009], ["C", 0.8333, 0.0, 0.2009], ["C", 0.6667, 0.1667, 0.2009], ["C", 0.8333, 0.5, 0.2009], ["C", 0.0, 0.8333, 0.2009], ["C", 0.0, 0.3333, 0.2009], ["H", 0.1667, 0.6667, 0.221], ["H", 0.3333, 0.0, 0.221], ["H", 0.1667, 0.1667, 0.221], ["H", 0.3333, 0.5, 0.221], ["H", 0.5, 0.8333, 0.221], ["H", 0.5, 0.3333, 0.221], ["H", 0.6667, 0.6667, 0.221], ["H", 0.8333, 0.0, 0.221], ["H", 0.6667, 0.1667, 0.221], ["H", 0.8333, 0.5, 0.221], ["H", 0.0, 0.8333, 0.221], ["H", 0.0, 0.3333, 0.221], ["O", 0.0779, 0.0723, 0.8104], ["O", 0.9312, 0.1931, 0.7667], ["O", 0.3811, 0.7595, 0.6373], ["O", 0.3295, 0.6642, 0.97], ["Nb", 0.9849, 0.2455, 0.7321], ["O", 0.5562, 0.8119, 0.5885], ["Nb", 0.3254, 0.0267, 0.5684], ["Nb", 0.1546, 0.1654, 0.9416], ["O", 0.249, 0.1849, 0.6752], ["O", 0.1916, 0.027, 0.5922], ["O", 0.0556, 0.2165, 0.698], ["O", 0.6606, 0.8217, 0.5448], ["O", 0.1474, 0.3192, 0.969], ["O", 0.1368, 0.3707, 0.8069], ["O", 0.2958, 0.9709, 0.8294], ["O", 0.848, 0.6648, 0.546], ["Nb", 0.5156, 0.393, 0.9466], ["Nb", 0.2008, 0.682, 0.9484], ["Nb", 0.124, 0.4714, 0.6857], ["Nb", 0.6677, 0.2197, 0.9025], ["O", 0.7926, 0.4224, 0.5888], ["O", 0.5857, 0.2595, 0.8742], ["O", 0.3328, 0.3319, 0.9316], ["O", 0.0237, 0.213, 0.9284], ["Nb", 0.162, 0.0235, 0.8379], ["O", 0.7135, 0.1056, 0.5895], ["Nb", 0.0703, 0.1625, 0.6547], ["Nb", 0.4037, 0.0329, 0.9384], ["O", 0.959, 0.7526, 0.6027], ["O", 0.0203, 0.5137, 0.9705], ["Hf", 0.9675, 0.3399, 0.9451], ["O", 0.3299, 0.1622, 0.5443], ["O", 0.7958, 0.1442, 0.7148], ["Nb", 0.386, 0.8588, 0.667], ["Hf", 0.5068, 0.6322, 0.5671], ["O", 0.5747, 0.2551, 0.8201], ["O", 0.169, 0.3535, 0.5455], ["O", 0.4266, 0.2673, 0.7115], ["O", 0.8708, 0.1244, 0.6584], ["O", 0.4905, 0.499, 0.9723], ["O", 0.3677, 0.9139, 0.5926], ["O", 0.3473, 0.1914, 0.9693], ["O", 0.1502, 0.3851, 0.6582], ["O", 0.5559, 0.0352, 0.9145], ["Nb", 0.7724, 0.7564, 0.9413], ["O", 0.5232, 0.238, 0.9262], ["O", 0.1641, 0.6359, 0.5919], ["O", 0.0251, 0.0194, 0.9674], ["O", 0.9138, 0.3712, 0.6807], ["O", 0.5066, 0.493, 0.5429], ["Nb", 0.0259, 0.9538, 0.6126], ["O", 0.3509, 0.6593, 0.5459], ["O", 0.6125, 0.2235, 0.6768], ["O", 0.5028, 0.033, 0.5463], ["O", 0.6651, 0.6084, 0.587], ["O", 0.8588, 0.1489, 0.8254], ["O", 0.0811, 0.0699, 0.9035], ["O", 0.3555, 0.0018, 0.6536], ["Nb", 0.0054, 0.1989, 0.8003], ["O", 0.6332, 0.5728, 0.9293], ["Nb", 0.4803, 0.1481, 0.8445], ["O", 0.0515, 0.4325, 0.7249], ["O", 0.1213, 0.5292, 0.9271], ["O", 0.2213, 0.6726, 0.681], ["O", 0.3051, 0.4793, 0.702], ["O", 0.8174, 0.3452, 0.923], ["O", 0.1958, 0.8663, 0.5464], ["O", 0.9565, 0.0053, 0.5472], ["O", 0.0135, 0.9575, 0.6485], ["O", 0.9246, 0.7709, 0.9169], ["O", 0.312, 0.8339, 0.9268], ["O", 0.783, 0.8965, 0.9179], ["Nb", 0.8291, 0.6079, 0.58], ["O", 0.362, 0.9726, 0.7002], ["O", 0.0111, 0.5002, 0.5465], ["O", 0.1159, 0.1809, 0.6225], ["O", 0.2379, 0.0373, 0.9318], ["O", 0.1676, 0.8165, 0.9697], ["O", 0.6782, 0.3414, 0.5428], ["O", 0.8734, 0.9576, 0.5989], ["Nb", 0.7536, 0.0631, 0.8551], ["O", 0.5009, 0.1917, 0.5842], ["O", 0.4842, 0.0122, 0.969], ["O", 0.6457, 0.3602, 0.9695], ["Nb", 0.2651, 0.2949, 0.7085], ["O", 0.8059, 0.1936, 0.8808], ["O", 0.833, 0.1936, 0.9698], ["Nb", 0.93, 0.908, 0.8937], ["Nb", 0.3605, 0.7455, 0.6016], ["O", 0.5798, 0.9573, 0.6755], ["O", 0.8057, 0.1599, 0.5452], ["Nb", 0.7623, 0.17, 0.6809], ["O", 0.793, 0.9262, 0.8673], ["O", 0.3106, 0.1829, 0.853], ["O", 0.3352, 0.5435, 0.5897], ["O", 0.8417, 0.6874, 0.969], ["O", 0.6861, 0.8202, 0.9676], ["O", 0.5624, 0.0138, 0.8498], ["O", 0.0097, 0.3227, 0.5893], ["Hf", 0.7824, 0.993, 0.5688], ["Nb", 0.132, 0.4642, 0.5713], ["O", 0.0277, 0.8979, 0.8612], ["Nb", 0.6777, 0.2339, 0.5721], ["Nb", 0.4111, 0.1364, 0.6838], ["O", 0.1703, 0.2482, 0.7399]]}, "structure_after_r2scan": {"lattice_angstrom": [[9.228, 5.328, 0.0], [-9.228, 5.328, 0.0], [0.0, 0.0, 53.275]], "sites_fractional": [["Si", 0.0023, 0.4967, 0.5154], ["Si", 0.1693, 0.8336, 0.5142], ["Si", 0.9988, 0.0032, 0.515], ["Si", 0.1691, 0.3355, 0.5131], ["Si", 0.3388, 0.6676, 0.5149], ["Si", 0.3309, 0.1634, 0.5143], ["Si", 0.4982, 0.4964, 0.513], ["Si", 0.6686, 0.8341, 0.5152], ["Si", 0.4996, 0.0038, 0.5145], ["Si", 0.6684, 0.337, 0.5143], ["Si", 0.8356, 0.6657, 0.5142], ["Si", 0.8288, 0.1663, 0.5134], ["C", 0.1683, 0.6653, 0.5037], ["C", 0.3332, 0.9993, 0.502], ["C", 0.1668, 0.1669, 0.5028], ["C", 0.3345, 0.5013, 0.5015], ["C", 0.5029, 0.837, 0.5034], ["C", 0.4991, 0.3303, 0.5026], ["C", 0.6683, 0.6671, 0.5029], ["C", 0.8319, 0.0001, 0.5026], ["C", 0.6651, 0.1691, 0.5023], ["C", 0.837, 0.5006, 0.5028], ["C", 0.0014, 0.8353, 0.5036], ["C", 0.9989, 0.3314, 0.5024], ["Si", 0.1669, 0.666, 0.4677], ["Si", 0.3334, 0.9998, 0.467], ["Si", 0.1667, 0.1665, 0.4672], ["Si", 0.3334, 0.5004, 0.4668], ["Si", 0.5007, 0.8342, 0.4676], ["Si", 0.4996, 0.3321, 0.4671], ["Si", 0.6671, 0.6672, 0.4674], ["Si", 0.8327, 0.9997, 0.4672], ["Si", 0.666, 0.167, 0.467], ["Si", 0.8343, 0.4999, 0.4673], ["Si", 0.0002, 0.8338, 0.4676], ["Si", 0.9996, 0.3331, 0.4671], ["C", 0.1667, 0.5, 0.4554], ["C", 0.3333, 0.8333, 0.4554], ["C", 0.1667, 1.0, 0.4554], ["C", 0.3333, 0.3333, 0.4554], ["C", 0.5, 0.6667, 0.4554], ["C", 0.5, 0.1667, 0.4554], ["C", 0.6667, 0.5, 0.4554], ["C", 0.8333, 0.8333, 0.4554], ["C", 0.6667, 1.0, 0.4554], ["C", 0.8333, 0.3333, 0.4554], ["C", 0.0, 0.6667, 0.4554], ["C", 0.0, 0.1667, 0.4554], ["Si", 0.1667, 0.5, 0.4199], ["Si", 0.3333, 0.8333, 0.4199], ["Si", 0.1667, 1.0, 0.4199], ["Si", 0.3333, 0.3333, 0.4199], ["Si", 0.5, 0.6667, 0.4199], ["Si", 0.5, 0.1667, 0.4199], ["Si", 0.6667, 0.5, 0.4199], ["Si", 0.8333, 0.8333, 0.4199], ["Si", 0.6667, 1.0, 0.4199], ["Si", 0.8333, 0.3333, 0.4199], ["Si", 0.0, 0.6667, 0.4199], ["Si", 0.0, 0.1667, 0.4199], ["C", 0.1667, 0.6667, 0.408], ["C", 0.3333, 0.0, 0.408], ["C", 0.1667, 0.1667, 0.408], ["C", 0.3333, 0.5, 0.408], ["C", 0.5, 0.8333, 0.408], ["C", 0.5, 0.3333, 0.408], ["C", 0.6667, 0.6667, 0.408], ["C", 0.8333, 0.0, 0.408], ["C", 0.6667, 0.1667, 0.408], ["C", 0.8333, 0.5, 0.408], ["C", 0.0, 0.8333, 0.408], ["C", 0.0, 0.3333, 0.408], ["Si", 0.1667, 0.6667, 0.3726], ["Si", 0.3333, 0.0, 0.3726], ["Si", 0.1667, 0.1667, 0.3726], ["Si", 0.3333, 0.5, 0.3726], ["Si", 0.5, 0.8333, 0.3726], ["Si", 0.5, 0.3333, 0.3726], ["Si", 0.6667, 0.6667, 0.3726], ["Si", 0.8333, 0.0, 0.3726], ["Si", 0.6667, 0.1667, 0.3726], ["Si", 0.8333, 0.5, 0.3726], ["Si", 0.0, 0.8333, 0.3726], ["Si", 0.0, 0.3333, 0.3726], ["C", 1.0, 0.5, 0.3609], ["C", 0.1667, 0.8333, 0.3609], ["C", 0.0, 0.0, 0.3609], ["C", 0.1667, 0.3333, 0.3609], ["C", 0.3333, 0.6667, 0.3609], ["C", 0.3333, 0.1667, 0.3609], ["C", 0.5, 0.5, 0.3609], ["C", 0.6667, 0.8333, 0.3609], ["C", 0.5, 1.0, 0.3609], ["C", 0.6667, 0.3333, 0.3609], ["C", 0.8333, 0.6667, 0.3609], ["C", 0.8333, 0.1667, 0.3609], ["Si", 1.0, 0.5, 0.3253], ["Si", 0.1667, 0.8333, 0.3253], ["Si", 0.0, 0.0, 0.3253], ["Si", 0.1667, 0.3333, 0.3253], ["Si", 0.3333, 0.6667, 0.3253], ["Si", 0.3333, 0.1667, 0.3253], ["Si", 0.5, 0.5, 0.3253], ["Si", 0.6667, 0.8333, 0.3253], ["Si", 0.5, 1.0, 0.3253], ["Si", 0.6667, 0.3333, 0.3253], ["Si", 0.8333, 0.6667, 0.3253], ["Si", 0.8333, 0.1667, 0.3253], ["C", 0.1667, 0.6667, 0.3135], ["C", 0.3333, 0.0, 0.3135], ["C", 0.1667, 0.1667, 0.3135], ["C", 0.3333, 0.5, 0.3135], ["C", 0.5, 0.8333, 0.3135], ["C", 0.5, 0.3333, 0.3135], ["C", 0.6667, 0.6667, 0.3135], ["C", 0.8333, 0.0, 0.3135], ["C", 0.6667, 0.1667, 0.3135], ["C", 0.8333, 0.5, 0.3135], ["C", 0.0, 0.8333, 0.3135], ["C", 0.0, 0.3333, 0.3135], ["H", 0.1667, 0.6667, 0.2934], ["H", 0.3333, 0.0, 0.2934], ["H", 0.1667, 0.1667, 0.2934], ["H", 0.3333, 0.5, 0.2934], ["H", 0.5, 0.8333, 0.2934], ["H", 0.5, 0.3333, 0.2934], ["H", 0.6667, 0.6667, 0.2934], ["H", 0.8333, 0.0, 0.2934], ["H", 0.6667, 0.1667, 0.2934], ["H", 0.8333, 0.5, 0.2934], ["H", 0.0, 0.8333, 0.2934], ["H", 0.0, 0.3333, 0.2934], ["Si", 0.9997, 0.4997, 0.001], ["Si", 0.1684, 0.834, 0.0001], ["Si", 0.0035, 0.0024, 0.9996], ["Si", 0.1637, 0.3307, 0.0001], ["Si", 0.3339, 0.6657, 0.0005], ["Si", 0.335, 0.1678, 0.0008], ["Si", 0.4985, 0.4988, 0.0022], ["Si", 0.6707, 0.8306, 0.9984], ["Si", 0.4981, 0.0016, 0.9999], ["Si", 0.6632, 0.3353, 0.9998], ["Si", 0.8346, 0.6675, 0.0002], ["Si", 0.8316, 0.1679, 0.9999], ["C", 0.1673, 0.6669, 0.012], ["C", 0.3327, 0.0001, 0.0122], ["C", 0.1681, 0.1675, 0.0121], ["C", 0.3308, 0.4991, 0.0119], ["C", 0.5029, 0.8342, 0.0102], ["C", 0.499, 0.3329, 0.013], ["C", 0.6672, 0.6661, 0.0121], ["C", 0.834, 0.0002, 0.0107], ["C", 0.6648, 0.1677, 0.0113], ["C", 0.8331, 0.4998, 0.0115], ["C", 0.0016, 0.8345, 0.0114], ["C", 0.9993, 0.3333, 0.0121], ["Si", 0.1667, 0.6667, 0.0474], ["Si", 0.3329, 0.0, 0.0474], ["Si", 0.1669, 0.1667, 0.0473], ["Si", 0.3322, 0.4995, 0.0474], ["Si", 0.501, 0.8336, 0.0467], ["Si", 0.4998, 0.3329, 0.0478], ["Si", 0.6671, 0.6669, 0.0473], ["Si", 0.8333, 0.9997, 0.0467], ["Si", 0.666, 0.1669, 0.047], ["Si", 0.8329, 0.4997, 0.0471], ["Si", 0.0005, 0.8337, 0.047], ["Si", 0.9999, 0.3332, 0.0473], ["C", 0.1667, 0.5, 0.059], ["C", 0.3333, 0.8333, 0.059], ["C", 0.1667, 1.0, 0.059], ["C", 0.3333, 0.3333, 0.059], ["C", 0.5, 0.6667, 0.059], ["C", 0.5, 0.1667, 0.059], ["C", 0.6667, 0.5, 0.059], ["C", 0.8333, 0.8333, 0.059], ["C", 0.6667, 1.0, 0.059], ["C", 0.8333, 0.3333, 0.059], ["C", 0.0, 0.6667, 0.059], ["C", 0.0, 0.1667, 0.059], ["Si", 0.1667, 0.5, 0.0945], ["Si", 0.3333, 0.8333, 0.0945], ["Si", 0.1667, 1.0, 0.0945], ["Si", 0.3333, 0.3333, 0.0945], ["Si", 0.5, 0.6667, 0.0945], ["Si", 0.5, 0.1667, 0.0945], ["Si", 0.6667, 0.5, 0.0945], ["Si", 0.8333, 0.8333, 0.0945], ["Si", 0.6667, 1.0, 0.0945], ["Si", 0.8333, 0.3333, 0.0945], ["Si", 0.0, 0.6667, 0.0945], ["Si", 0.0, 0.1667, 0.0945], ["C", 0.1667, 0.6667, 0.1064], ["C", 0.3333, 0.0, 0.1064], ["C", 0.1667, 0.1667, 0.1064], ["C", 0.3333, 0.5, 0.1064], ["C", 0.5, 0.8333, 0.1064], ["C", 0.5, 0.3333, 0.1064], ["C", 0.6667, 0.6667, 0.1064], ["C", 0.8333, 0.0, 0.1064], ["C", 0.6667, 0.1667, 0.1064], ["C", 0.8333, 0.5, 0.1064], ["C", 0.0, 0.8333, 0.1064], ["C", 0.0, 0.3333, 0.1064], ["Si", 0.1667, 0.6667, 0.1418], ["Si", 0.3333, 0.0, 0.1418], ["Si", 0.1667, 0.1667, 0.1418], ["Si", 0.3333, 0.5, 0.1418], ["Si", 0.5, 0.8333, 0.1418], ["Si", 0.5, 0.3333, 0.1418], ["Si", 0.6667, 0.6667, 0.1418], ["Si", 0.8333, 0.0, 0.1418], ["Si", 0.6667, 0.1667, 0.1418], ["Si", 0.8333, 0.5, 0.1418], ["Si", 0.0, 0.8333, 0.1418], ["Si", 0.0, 0.3333, 0.1418], ["C", 1.0, 0.5, 0.1535], ["C", 0.1667, 0.8333, 0.1535], ["C", 0.0, 0.0, 0.1535], ["C", 0.1667, 0.3333, 0.1535], ["C", 0.3333, 0.6667, 0.1535], ["C", 0.3333, 0.1667, 0.1535], ["C", 0.5, 0.5, 0.1535], ["C", 0.6667, 0.8333, 0.1535], ["C", 0.5, 1.0, 0.1535], ["C", 0.6667, 0.3333, 0.1535], ["C", 0.8333, 0.6667, 0.1535], ["C", 0.8333, 0.1667, 0.1535], ["Si", 1.0, 0.5, 0.189], ["Si", 0.1667, 0.8333, 0.189], ["Si", 0.0, 0.0, 0.189], ["Si", 0.1667, 0.3333, 0.189], ["Si", 0.3333, 0.6667, 0.189], ["Si", 0.3333, 0.1667, 0.189], ["Si", 0.5, 0.5, 0.189], ["Si", 0.6667, 0.8333, 0.189], ["Si", 0.5, 1.0, 0.189], ["Si", 0.6667, 0.3333, 0.189], ["Si", 0.8333, 0.6667, 0.189], ["Si", 0.8333, 0.1667, 0.189], ["C", 0.1667, 0.6667, 0.2009], ["C", 0.3333, 0.0, 0.2009], ["C", 0.1667, 0.1667, 0.2009], ["C", 0.3333, 0.5, 0.2009], ["C", 0.5, 0.8333, 0.2009], ["C", 0.5, 0.3333, 0.2009], ["C", 0.6667, 0.6667, 0.2009], ["C", 0.8333, 0.0, 0.2009], ["C", 0.6667, 0.1667, 0.2009], ["C", 0.8333, 0.5, 0.2009], ["C", 0.0, 0.8333, 0.2009], ["C", 0.0, 0.3333, 0.2009], ["H", 0.1667, 0.6667, 0.221], ["H", 0.3333, 0.0, 0.221], ["H", 0.1667, 0.1667, 0.221], ["H", 0.3333, 0.5, 0.221], ["H", 0.5, 0.8333, 0.221], ["H", 0.5, 0.3333, 0.221], ["H", 0.6667, 0.6667, 0.221], ["H", 0.8333, 0.0, 0.221], ["H", 0.6667, 0.1667, 0.221], ["H", 0.8333, 0.5, 0.221], ["H", 0.0, 0.8333, 0.221], ["H", 0.0, 0.3333, 0.221], ["O", 0.032, 0.9718, 0.8127], ["O", 0.8817, 0.0775, 0.7692], ["O", 0.3175, 0.6766, 0.6395], ["O", 0.3248, 0.6588, 0.9691], ["Nb", 0.9379, 0.1303, 0.7352], ["O", 0.5098, 0.7496, 0.5976], ["Nb", 0.3039, 0.9953, 0.5684], ["Nb", 0.1539, 0.1631, 0.9446], ["O", 0.2142, 0.0883, 0.6787], ["O", 0.1583, 0.9792, 0.5914], ["O", 0.0191, 0.1135, 0.7007], ["O", 0.6724, 0.8325, 0.547], ["O", 0.1484, 0.3149, 0.9693], ["O", 0.121, 0.2751, 0.8021], ["O", 0.258, 0.877, 0.8308], ["O", 0.8401, 0.6548, 0.5451], ["Nb", 0.5153, 0.3765, 0.9467], ["Nb", 0.1839, 0.6611, 0.9486], ["Nb", 0.0866, 0.3707, 0.6902], ["Nb", 0.6351, 0.1649, 0.9045], ["O", 0.7712, 0.3632, 0.5885], ["O", 0.5439, 0.1777, 0.8745], ["O", 0.3319, 0.324, 0.9324], ["O", 0.0194, 0.1916, 0.9278], ["Nb", 0.121, 0.9236, 0.8398], ["O", 0.6939, 0.0596, 0.5874], ["Nb", 0.0335, 0.0598, 0.6575], ["Nb", 0.3667, 0.0054, 0.9417], ["O", 0.9272, 0.6856, 0.5981], ["O", 0.0098, 0.5036, 0.9696], ["Hf", 0.958, 0.3206, 0.9438], ["O", 0.3172, 0.139, 0.545], ["O", 0.7541, 0.033, 0.7165], ["Nb", 0.3423, 0.7611, 0.671], ["Hf", 0.5091, 0.6415, 0.5662], ["O", 0.5199, 0.1707, 0.8199], ["O", 0.1697, 0.3467, 0.5435], ["O", 0.3883, 0.1669, 0.7151], ["O", 0.8345, 0.028, 0.6607], ["O", 0.4904, 0.4883, 0.9717], ["O", 0.3176, 0.8473, 0.5902], ["O", 0.3415, 0.1724, 0.9696], ["O", 0.1159, 0.2934, 0.6628], ["O", 0.524, 0.992, 0.9191], ["Nb", 0.7619, 0.7375, 0.9421], ["O", 0.5019, 0.2059, 0.9273], ["O", 0.1112, 0.5542, 0.5952], ["O", 0.0225, 0.0155, 0.9689], ["O", 0.8756, 0.2677, 0.6845], ["O", 0.495, 0.4912, 0.5431], ["Nb", 0.9902, 0.8716, 0.6104], ["O", 0.3609, 0.6674, 0.5452], ["O", 0.5784, 0.1265, 0.6791], ["O", 0.497, 0.025, 0.5455], ["O", 0.6392, 0.5559, 0.5844], ["O", 0.8472, 0.0995, 0.8281], ["O", 0.0433, 0.0351, 0.8946], ["O", 0.3153, 0.9109, 0.6576], ["Nb", 0.9729, 0.1065, 0.8019], ["O", 0.6372, 0.547, 0.9287], ["Nb", 0.4402, 0.0627, 0.8452], ["O", 0.0048, 0.3176, 0.7291], ["O", 0.1172, 0.5106, 0.9269], ["O", 0.1869, 0.573, 0.6858], ["O", 0.2632, 0.3749, 0.7073], ["O", 0.7997, 0.303, 0.9218], ["O", 0.1868, 0.8459, 0.545], ["O", 0.9832, 0.0123, 0.5453], ["O", 0.9778, 0.8655, 0.6474], ["O", 0.9285, 0.7657, 0.9225], ["O", 0.2729, 0.8144, 0.9262], ["O", 0.7534, 0.8501, 0.9158], ["Nb", 0.7875, 0.5374, 0.5744], ["O", 0.3329, 0.8805, 0.7038], ["O", 0.006, 0.4812, 0.5465], ["O", 0.0827, 0.1085, 0.6264], ["O", 0.2125, 0.0309, 0.9308], ["O", 0.1837, 0.8301, 0.9691], ["O", 0.6792, 0.3478, 0.5453], ["O", 0.8521, 0.901, 0.5971], ["Nb", 0.7276, 0.0001, 0.8561], ["O", 0.4767, 0.1422, 0.586], ["O", 0.4812, 0.0053, 0.9693], ["O", 0.6443, 0.3471, 0.9695], ["Nb", 0.2248, 0.1902, 0.7125], ["O", 0.7621, 0.1185, 0.8831], ["O", 0.834, 0.1834, 0.9698], ["Nb", 0.9082, 0.8591, 0.8928], ["Nb", 0.3144, 0.6858, 0.6033], ["O", 0.5381, 0.8546, 0.6768], ["O", 0.8046, 0.1576, 0.5443], ["Nb", 0.725, 0.0692, 0.6831], ["O", 0.7675, 0.8595, 0.8652], ["O", 0.2658, 0.0888, 0.8536], ["O", 0.307, 0.5098, 0.5848], ["O", 0.8384, 0.6738, 0.9697], ["O", 0.6834, 0.8132, 0.9678], ["O", 0.5377, 0.9426, 0.848], ["O", 0.9931, 0.2344, 0.584], ["Hf", 0.8516, 0.0342, 0.5692], ["Nb", 0.1053, 0.4163, 0.5708], ["O", 0.9927, 0.8013, 0.8639], ["Nb", 0.6507, 0.1826, 0.571], ["Nb", 0.379, 0.0426, 0.6868], ["O", 0.1221, 0.1323, 0.743]]}, "definitions": "The barrier for holes is the channel's valence edge less the insulator's, and that for electrons is the insulator's conduction edge less the channel's. By our own rule, the glass's valence edge passes over one filled level for every 20 anions, which in oxides usually puts it 0.2 to 0.7 eV under the highest, and with nitrogen can put it further. Its conduction edge passes over up to as many empty levels that are spread over fewer than ten atoms.", "run_times": ["r²SCAN and HSE06 on the channel's crystal (8 atoms): 8 s on 16 vCPUs (Intel Xeon).", "melt, quench and vibrations of the glass with PET-MAD, 6 runs (100 atoms): 1,700 to 2,120 s each on 4 vCPUs (AMD EPYC).", "r²SCAN relaxation of the glass in the DFT code, 6 runs (100 atoms): 446 to 1,122 s each on 16 vCPUs (AMD EPYC, Intel Xeon).", "levels of the glass in the DFT code, once with HSE06 and twice with dielectric-dependent PBE0, 6 runs (100 atoms): 338 to 763 s each on 16 vCPUs (AMD EPYC, Intel Xeon).", "melt and quench of the insulator on the channel with PET-MAD, 10 runs (273 atoms): 1,154 to 2,070 s each on 16 vCPUs (AMD EPYC).", "r²SCAN relaxation of the stack in the DFT code, 10 runs (369 atoms): 329 to 672 s each on 16 vCPUs (AMD EPYC, Intel Xeon)."]}